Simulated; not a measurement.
{"what": "Modifying a surface, as before an etch: added F, on bare Ge(100), with buckled dimers (p(2×2))", "coverage": "12 F atoms in the cell, which is 9.4 per nm², or 3/2 for each (1×1) cell of the unreconstructed face", "series": "The coverage changes, through 2, 4, 6, 8, 10, 12, 16 and 20 in the cell.", "method": "Plane-wave PAW DFT in our DFT code, with a smooth cutoff centred on 570 eV, a Γ-centred 3×3 mesh, a dipole correction, and Gaussian smearing of 0.02 eV, extrapolated to zero. Slabs and gases were relaxed in r²SCAN+rVV10. RPBE, rev-vdW-DF2 and HSE06 are single points on the r²SCAN+rVV10 structures and lattice, and of those only rev-vdW-DF2 has dispersion. The cell keeps the untreated lattice, so a modified layer can be strained. Energies have no zero-point, thermal or spin–orbit terms, and none is a barrier. Each slab's energy had a search for lower electronic states, spin-polarised ones included (a lighter one in HSE06). Each gas is the lowest of a few shapes, in each functional's own lowest spin, which needn't be the measured ground state.", "starting_surface": "Ge₅₆H₁₆, over 128.0 Å². The slab was cut from the bulk crystal, with 7 atomic layers and an H-capped back. The lowest 2 layers and their H are held. The p(2×2) buckling stands in for the real face's closely related c(4×2).", "search": "Basin hopping with short anneals, on the learned potentials PET-MAD-XS and PET-MAD-S (1.6), which have no spin, tried 11,218 structures, with the added atoms on the surface, in its bonds and beneath it. From the lowest, 200 more were tried on another learned potential. The lowest structures on like materials and with other added elements were also tried here, first on a learned potential. The surface's own atoms could move, but none was added or lost. A structure didn't count if a molecule had come off, if two like added atoms had bonded, if one lay among the held atoms, or if it stood over 6 Å above the starting top. DFT calculated 20 of them and relaxed 13, with PET-MAD-S choosing the optimiser's steps. The lowest in this cell needn't be the real surface's form, nor one that it can reach.", "known_errors": "This kind's check against measurements passed for structures, and missed for energies and levels. In r²SCAN+rVV10, 25 bond lengths of adatoms on metals, Si and Ge were off by a mean 1.3% (0.03 Å), and the commonest site was right in all 30 layers, though for I on Ni(100) the lowest structure was a rebuilt one, and not the measured overlayer. It overbound H, O, Cl and I on metals by a mean 12% of the bond to the free atom (0.41 eV in 14 cases, against a mark of 8%), and by 28% in the four with a halogen. On those 14, rev-vdW-DF2 erred by 12% and RPBE by 5%. They take the lowest calculated coverage, which can be below the measured one. In r²SCAN+rVV10, eight changes of a work function, ionisation energy or electron affinity were off by a mean 38% (0.51 eV, against a mark of 25%), and 11 of 12 measured signs were right. The largest error was 87% (2.6 eV), for O on diamond, where the search found a rebuilt layer that the real surface needn't have. No binding energy was checked on a semiconductor. Against nine measured enthalpies of reactions among main-group gases, the bare electronic energies were off by a mean 2% (0.16 eV) in r²SCAN+rVV10, 8% in RPBE, 5% in rev-vdW-DF2 and 2% in HSE06. Against four of tungsten's fluorides, which also lack spin–orbit coupling, r²SCAN+rVV10 overbound by a mean 7% (0.9 eV). Removal energies haven't been checked against measurements, and aren't etch rates. They can jump by several eV between coverages, with how well the hole heals. Of about 1,600 whose remaining atoms another calculation also reached, a fifth were over 10% lower with the rest in its lowest known form. RPBE's removal energies can be far below the others'. In one test each on Si, TiN and HfO₂, relaxing the slabs in RPBE at its own volume raised them by 1, 5 and 19% (up to 0.65 eV), which closed under a fifth of that difference. A second search, twice as hard and from another seed, ended over 0.05 eV a cell above or below the first in 3 of 78 plain overlayers, and in 33 of 76 rebuilt layers. Those 33 differed by a median 3% of the mean reaction energy (0.04 eV), and four by over 10%. On the same structures and one k-point, VASP differed from our DFT code by a mean 0.7% in both 173 reaction energies (0.01 eV) and 100 removal energies (0.03 eV). Lower structures can still have been missed. A rebuilt layer's shift of levels depends on the structure that its search ended in, which all the methods share. In 76 such layers a second search moved it by a mean 22% (0.24 eV) in r²SCAN+rVV10, and by up to 2 eV, with a change of sign. It moved 78 plain overlayers' shifts by a mean 4%, and seven of those by 0.05 to 0.5 eV.", "lowest_structure_in_r²SCAN+rVV10": "Back bonds broken in the cell: 2. Added atoms that lie beneath a neighbour: 0.", "reaction_energies_eV (negative is downhill)": [{"reaction": "1/2 F₂(g) → F(surface)", "mean_from_the_starting_surface": {"r²SCAN+rVV10": -3.66, "RPBE": -3.13, "rev-vdW-DF2": -3.37, "HSE06": -3.5}, "methods_on_its_sign": "they agree", "mean_from_10_to_12_in_the_cell": {"r²SCAN+rVV10": -3.48, "RPBE": -2.8, "rev-vdW-DF2": -3.11, "HSE06": -3.29}}, {"reaction": "F(g) → F(surface)", "mean_from_the_starting_surface": {"r²SCAN+rVV10": -4.52, "RPBE": -4.11, "rev-vdW-DF2": -4.55, "HSE06": -4.27}, "methods_on_its_sign": "they agree"}, {"reaction": "HF(g) → F(surface) + 1/2 H₂(g)", "mean_from_the_starting_surface": {"r²SCAN+rVV10": -0.85, "RPBE": -0.44, "rev-vdW-DF2": -0.66, "HSE06": -0.59}, "methods_on_its_sign": "they agree"}], "taking_off_an_atom": {"about": "The energy to take one atom of the surface into the gas, alone or with ligands from within 5 Å. PET-MAD-S ranked up to 12 unlike atoms that have enough within that reach, mostly with only their own and the nearest others, and DFT relaxed what the easiest of those left behind. That had no further search, so each value is an upper bound on its reaction's energy in this cell. A lone atom was taken from a modified site. Bonds and moves are net changes, since a like atom can drop into the hole. Only these products were tried.", "from_this_surface": [{"leaves_as": "GeF(g)", "its_unpaired_electrons_in_r²SCAN+rVV10": 1, "energy_eV": {"r²SCAN+rVV10": 4.24, "RPBE": 2.69, "rev-vdW-DF2": 3.1, "HSE06": 4.22}, "methods_on_the_sign": "they agree", "bonds_cut": {"Ge–Ge": 3}, "its_ligands": "It had 1 of its 1 ligand already.", "atoms_tried": 6, "largest_move_of_the_rest_Å": 2.38, "doubts": ["Some of these results are doubtful; see the notes after them."], "notes_on_the_results": {"doubts": ["It has little or no gap in r²SCAN+rVV10, and the mesh was chosen for a slab with one."]}}, {"leaves_as": "GeF₂(g)", "its_unpaired_electrons_in_r²SCAN+rVV10": 0, "energy_eV": {"r²SCAN+rVV10": 2.28, "RPBE": 0.34, "rev-vdW-DF2": 1.27, "HSE06": 1.76}, "methods_on_the_sign": "they agree", "bonds_cut": {"Ge–Ge": 2, "Ge–F": 2}, "net_bonds_gained_by_the_rest": {"Ge–F": -1}, "its_ligands": "It had 2 of its 2 ligands already.", "atoms_tried": 4, "largest_move_of_the_rest_Å": 0.86}, {"leaves_as": "GeF₄(g)", "its_unpaired_electrons_in_r²SCAN+rVV10": 0, "energy_eV": {"r²SCAN+rVV10": 2.44, "RPBE": 0.46, "rev-vdW-DF2": 1.61, "HSE06": 1.71}, "methods_on_the_sign": "they agree", "bonds_cut": {"Ge–F": 3, "Ge–Ge": 2}, "its_ligands": "It had 3 of its 4 ligands, and took 1 from other atoms.", "atoms_tried": 5, "largest_move_of_the_rest_Å": 0.78}], "from_the_starting_surface": [{"leaves_as": "Ge(g)", "its_unpaired_electrons_in_r²SCAN+rVV10": 2, "energy_eV": {"r²SCAN+rVV10": 5.17, "RPBE": 4.04, "rev-vdW-DF2": 4.58, "HSE06": 4.93}, "methods_on_the_sign": "they agree", "bonds_cut": {"Ge–Ge": 3}, "atoms_tried": 4, "largest_move_of_the_rest_Å": 0.74}]}, "the_modified_layer": {"about": "All in r²SCAN+rVV10, as means over each group. For the surface's own atoms, two numbers are the values before and after the modification. Bonds are judged by distance. A back bond joins two of the starting surface's atoms, other than H and terminal groups, and counts as broken once it's 25% longer or another atom has gone into it. ICOHP (more negative for a stronger covalent bond, and not a bond energy) and the bond order ICOBI come from our DFT code's own, still provisional projection, and compare only between bonds of the same elements. Bader's charges are left out where their basins are in doubt. Löwdin's depend on the projection, and show only trends.", "added_atoms": [{"atoms": "8 F, bonded to 1 Ge", "height_over_those_Å": 1.65, "Bader_charge_e": -0.68, "Löwdin_charge_e": -0.44, "F–Ge": {"length_Å": 1.719, "ICOHP_eV": -7.46, "ICOBI": 0.72}}, {"atoms": "4 F, bonded to 2 Ge", "height_over_those_Å": 0.04, "Bader_charge_e": -0.79, "Löwdin_charge_e": -0.5, "F–Ge": {"length_Å": 2.006, "range_Å": [1.93, 2.08], "ICOHP_eV": -3.53, "ICOBI": 0.32}}], "lowest_and_highest_added_atom_over_the_starting_top_Å": [-0.52, 1.28], "mean_distance_to_the_nearest_like_added_atom_Å": {"F": 3.02}, "the_surface's_atoms": [{"atoms": "4 Ge, bonded to 1 F of the added atoms", "rise_Å": 0.03, "Bader_charge_e": [0.07, 0.74], "change_of_Löwdin_charge_e": 0.57, "back_bonds_an_atom": {"before": 3.0, "kept": 3.0}, "kept_back_bonds": {"to": "Ge", "length_Å": [2.499, 2.464], "ICOHP_eV": [-4.86, -5.18], "ICOBI": [0.904, 0.834]}}, {"atoms": "4 Ge, bonded to 3 F of the added atoms", "rise_Å": -0.01, "Bader_charge_e": [0.07, 1.38], "change_of_Löwdin_charge_e": 1.04, "back_bonds_an_atom": {"before": 3.0, "kept": 2.0, "broken": 1.0}, "kept_back_bonds": {"to": "Ge", "length_Å": [2.484, 2.422], "ICOHP_eV": [-4.96, -5.53], "ICOBI": [0.89, 0.84]}}], "broken_back_bonds_in_the_cell": 2}, "levels_eV": {"about": "The edges are the highest filled and lowest empty levels on the mesh, from the vacuum over the top face. The whole slab's are often states of its untreated back. They are a thin slab's, which may be surface states, and aren't the bulk's ionisation energy or electron affinity.", "edges": {"r²SCAN+rVV10": {"before": {"whole_slab": [-4.97, -4.65]}, "after": {"whole_slab": [-7.32, -6.04]}}, "HSE06": {"before": {"whole_slab": [-5.07, -4.41]}, "after": {"whole_slab": [-7.63, -5.97]}}}, "rise_of_the_vacuum_level_over_the_held_atoms'_potential": {"r²SCAN+rVV10": 2.32, "RPBE": 2.3, "rev-vdW-DF2": 2.38, "HSE06": 2.52}}, "other_structures": {"others_that_r²SCAN+rVV10_relaxed_to_within_0.01_to_0.2_eV_a_cell": 2}, "structure": {"about": "Relaxed in r²SCAN+rVV10, in Cartesian Å, and without its 48 deepest atoms.", "cell": [[11.313, 0.0, 0.0], [0.0, 11.313, 0.0], [0.0, 0.0, 29.0]], "added": ["F 2.90 2.76 12.96", "F 8.56 8.41 12.96", "F 5.58 0.08 12.95", "F 11.24 5.74 12.95", "F 5.60 5.71 12.88", "F 11.26 0.06 12.88", "F 8.54 2.78 12.88", "F 2.88 8.44 12.88", "F 7.07 9.91 11.44", "F 1.41 4.25 11.44", "F 4.24 1.42 11.15", "F 9.89 7.08 11.15"], "others": ["Ge 10.79 0.53 11.29", "Ge 5.13 6.19 11.29", "Ge 9.01 2.31 11.28", "Ge 3.35 7.97 11.28", "Ge 5.71 11.27 11.26", "Ge 0.05 5.61 11.26", "Ge 2.87 2.79 11.25", "Ge 8.52 8.45 11.25", "Ge 7.14 1.43 9.98", "Ge 9.89 4.17 9.98", "Ge 6.99 7.07 9.98", "Ge 4.23 9.83 9.98", "Ge 1.33 1.41 9.98", "Ge 1.49 7.09 9.98", "Ge 4.25 4.33 9.98", "Ge 9.91 9.98 9.98", "Ge 5.70 2.88 8.63", "Ge 2.78 11.27 8.63", "Ge 8.44 5.62 8.63", "Ge 0.04 8.54 8.63", "Ge 0.02 2.86 8.51", "Ge 5.68 8.51 8.51", "Ge 2.80 5.64 8.51", "Ge 8.46 11.30 8.51"]}, "run_times": ["r²SCAN+rVV10 relaxation of the starting surface in our DFT code, with other functionals' single points (72 atoms): 644 s on 16 vCPUs (AMD EPYC).", "r²SCAN+rVV10 relaxations of a gas in our DFT code, with other functionals' single points, 8 runs (1 to 5 atoms): 29 to 1,851 s each on 8 vCPUs (AMD EPYC).", "r²SCAN+rVV10 relaxations with the treatment undone, in our DFT code (72 atoms): 218 s on 16 vCPUs (AMD EPYC 9755).", "r²SCAN+rVV10 relaxations of the surfaces that products leave behind, in our DFT code, with other functionals' single points (71 atoms): 2,861 s on 16 vCPUs (AMD EPYC).", "HSE06 single points in our DFT code, from r²SCAN+rVV10's states, 2 runs (71 to 82 atoms): 132 to 202 s each on one H200.", "basin hopping on the learned potentials PET-MAD-XS and PET-MAD-S (1.6), 2 runs (84 atoms): 1,813 to 1,869 s each on 16 vCPUs (AMD EPYC, Intel Xeon).", "random changes to structures, with no calculation: 6 s on 4 vCPUs (AMD EPYC).", "relaxations with a learned potential, and not DFT, 4 runs (84 atoms): 1 to 42 s each on one shared H100.", "r²SCAN+rVV10 relaxations of a coverage's candidates in our DFT code, with other functionals' single points (84 atoms): 3,099 s on 16 vCPUs (AMD EPYC).", "r²SCAN+rVV10 relaxations of the surfaces that products leave behind, in our DFT code, with other functionals' single points (82 atoms): 6,497 s on 32 vCPUs (AMD EPYC).", "a look for atoms to remove, on the learned potential PET-MAD-S (1.6): 40 s on 32 vCPUs (AMD EPYC 9755)."]}